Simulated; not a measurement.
{"formula": "Rb2TeCl6", "space_group": "Fm-3m", "property": "infrared spectrum", "method": {"name": "r²SCAN+rVV10, from the harmonic vibrations at Γ and the Born charges, with the response to a field in r²SCAN", "program": "dft", "known_error": "In our tests of r²SCAN on 200 measured infrared and Raman lines of 41 crystals, half of the frequencies were within 1.6% and nine in ten within 7%, soft ones worst, but no intensity was compared with a measurement."}, "notes": ["By symmetry, the optical modes are A1g + Eg + 2T2g, seen in Raman spectra alone; 3T1u, seen in infrared spectra alone; and T1g + T2u, seen in neither.", "Only a few kinds of bond are examined in naming a mode's motion, so it may also stretch others.", "The lines are at their harmonic, transverse frequencies. Stability away from Γ wasn't calculated. Intensities are areas, averaged over directions and for a mole of the formula as it's written. A relative one has the largest as 100, and is null where symmetry forbids the line. Only the main shares of the kinetic energy are given.", "The values leave out spin–orbit coupling.", "The remaining notes are on the crystal's structure and ground state.", "The gap of a halide in r²SCAN+rVV10 is typically 25 to 35% too narrow, by our tests.", "With spin–orbit coupling a gap in r²SCAN+rVV10 is usually too narrow, so it needn't be nearer the real one than the gap without."], "caution": "Some of these results are doubtful; see the notes after them.", "values": {"infrared_active_lines": 3, "strongest_line_cm-1": 251, "its_intensity_km_per_mol": 1416, "total_intensity_km_per_mol": 1583, "highest_polar_longitudinal_frequency_cm-1": 302, "lines": [{"frequency_cm-1": 19, "symmetry": "T1g", "relative_intensity": null, "raman_active": false, "kinetic_energy": "Cl 100%", "motion": "turns TeCl₆ groups"}, {"frequency_cm-1": 55, "symmetry": "T2g", "relative_intensity": null, "raman_active": true, "kinetic_energy": "Rb 100%"}, {"frequency_cm-1": 61, "symmetry": "T1u", "relative_intensity": 11, "raman_active": false, "kinetic_energy": "Rb 66%, Cl 19%, Te 15%"}, {"frequency_cm-1": 96, "symmetry": "T2u", "relative_intensity": null, "raman_active": false, "kinetic_energy": "Cl 100%", "motion": "bends TeCl₆ groups"}, {"frequency_cm-1": 126, "symmetry": "T1u", "relative_intensity": 1, "raman_active": false, "kinetic_energy": "Cl 82%, Te 18%", "motion": "bends TeCl₆ groups"}, {"frequency_cm-1": 141, "symmetry": "T2g", "relative_intensity": null, "raman_active": true, "kinetic_energy": "Cl 100%", "motion": "bends TeCl₆ groups"}, {"frequency_cm-1": 245, "symmetry": "Eg", "relative_intensity": null, "raman_active": true, "kinetic_energy": "Cl 100%", "motion": "stretches Te–Cl antisymmetrically"}, {"frequency_cm-1": 251, "symmetry": "T1u", "relative_intensity": 100, "raman_active": false, "kinetic_energy": "Cl 58%, Te 42%", "motion": "stretches Te–Cl antisymmetrically"}, {"frequency_cm-1": 297, "symmetry": "A1g", "relative_intensity": null, "raman_active": true, "kinetic_energy": "Cl 100%", "motion": "stretches Te–Cl symmetrically"}]}, "structure": {"cell": {"a": 10.145}, "sites": [["Rb", "8c", 0.25, 0.25, 0.25], ["Te", "4a", 0, 0, 0], ["Cl", "24e", 0.2507, 0, 0]], "relaxed_in": "r²SCAN+rVV10", "starting_structure": "a measured one from the Crystallography Open Database"}, "measured": ["The measured highest Raman-active phonon that isn't an LO mode is 300 cm⁻¹, by Raman scattering (Abriel and Ehrhardt, Zeitschrift für Naturforschung B, 1988).", "A measured frequency includes anharmonicity, which a harmonic one leaves out, and a mode that the measurement doesn't see can lie higher."], "ground_state": {"method": "r²SCAN+rVV10", "program": "dft", "energy_above_hull_meV_per_atom": 0, "magnetic_order": "none"}, "notes_on_the_results": {"notes": ["The Born charges, as means over directions and each element's atoms, are 1.25 for Rb, 4.44 for Te and −1.16 for Cl. A line's dipole needn't follow from the mean Born charges, since their principal values run from −2.37 to −0.55 for Cl. A flat surface's strongest phonon polariton, at which the permittivity is −1, lies at 291 cm⁻¹.", "The lowest vibration at Γ, at 19 cm⁻¹, is too near zero to tell whether the crystal would distort.", "The remaining notes are on the crystal's structure and ground state.", "Only estimates put some other structures of this formula higher, so one may still be lower. They rest on stored DFT results in the DFT code's r²SCAN, shifted by a fit to the scale of the DFT code's r²SCAN+rVV10. Only the shift depends on structures that a learned potential relaxed."]}, "run_times": {"this_property": ["r²SCAN+rVV10 finite-difference Γ-point phonons with their ground state (9 atoms, 4×4×4 k-mesh): 19 s on 16 vCPUs (AMD EPYC).", "r²SCAN DFPT permittivity and Born charges with their ground state (9 atoms, 4×4×4 k-mesh, further k-points of its own for the field's response): 20 s on 4 vCPUs (AMD EPYC).", "Together these used 6.4 vCPU-minutes."]}}